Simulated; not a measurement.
{"formula": "Ba2RuF8", "space_group": "C2/m", "property": "lattice thermal conductivity", "of": {"temperature_K": 300}, "method": {"name": "harmonic phonons by finite displacements in r²SCAN", "program": "Our DFT code for the forces and phonopy 4.13 for the interpolation, with our own scripts for the force constants and sums", "known_error": "In our tests of r²SCAN, 11 of 136 crystals with a measured structure had an imaginary mode, and in 7 crystals whose lowest mode was at 20i to 73i cm⁻¹, VASP's lay within 9 cm⁻¹ of it."}, "notes": ["Wavevectors q are in the reciprocal axes of the conventional cell.", "The remaining notes are on the crystal's structure and ground state.", "r²SCAN can choose the wrong magnetic order, or give one to a crystal that really has none."], "caution": "Some of these results are doubtful; see the notes after them.", "values": {"conductivity_W_per_m_K": null}, "structure": {"cell": {"a": 10.683, "b": 7.989, "c": 4.94, "beta": 110.08}, "sites": [["Ba", "4i", 0.3356, 0, 0.6385], ["Ru", "2a", 0, 0, 0], ["F", "4i", 0.1071, 0, 0.7702], ["F", "4i", 0.4097, 0, 0.1922], ["F", "8j", 0.1191, 0.1691, 0.2455]], "relaxed_in": "r²SCAN", "starting_structure": "a calculated one from the Alexandria database"}, "ground_state": {"method": "r²SCAN", "program": "our DFT code", "energy_above_hull_meV_per_atom": 36, "magnetic_order": "antiferromagnetic", "kind_of_order_is_decided_in_this_method": false}, "notes_on_the_results": {"notes": ["No conductivity was calculated, since the Boltzmann equation needs every phonon to be real.", "There are imaginary modes at 3 of the 7 wavevectors that were calculated. The lowest calculated mode is 13i cm⁻¹ at q = (0, 0, 1/2). It has 99% of its kinetic energy on F. F moves furthest. So the crystal would probably distort at 0 K, unless zero-point motion prevents it. Heat can make such a structure stable, which harmonic phonons can't show.", "The remaining notes are on the crystal's structure and ground state.", "The magnetic order is undecided, since the lowest states are too close to rank with confidence.", "The gap depends on the order: in r²SCAN and on the same k-points, another state, with a net moment of 2.0 μB per formula unit, has a gap that is 0.07 eV narrower.", "Without a U, the gap in r²SCAN of a compound with moments on an open d shell can be several times too narrow.", "The ground state leaves out spin–orbit coupling, which is strong on Ru, and can change or remove the moments, and with them the order and any gap."]}, "run_times": {"this_property": ["Our DFT code, r²SCAN single point, 113 runs (spin-polarised): from 38 s (22 atoms, 144 k-points) to 4.1 min (66 atoms, 48 k-points) on 16 vCPUs, summing to 4.7 h.", "Our DFT code, PBEsol+U single point, 4 runs (22 atoms, spin-polarised): from 13 s (16 k-points, light settings) to 24 s (36 k-points) on 4 vCPUs (AMD EPYC), summing to 71 s.", "Our DFT code, PBEsol+U single point (22 atoms, 120 k-points, spin-polarised): 17 s on 16 vCPUs (AMD EPYC).", "Our DFT code, PBEsol+U search for the lowest filling of the orbitals, 2 runs (22 atoms, 9 k-points, spin-polarised, light settings): 9 to 47 s each on 4 vCPUs (AMD EPYC).", "Our DFT code, PBEsol+U relaxation (22 atoms, 36 k-points, spin-polarised, 6 steps): 15 s on 16 vCPUs (AMD EPYC).", "Our DFT code, PBEsol+U single point with band energies, 2 runs (22 atoms, 120 k-points, spin-polarised): 19 s (bands at 31 k-points) and 28 s (bands at 49 k-points) on 16 vCPUs (AMD EPYC).", "Our DFT code, PBEsol+U DFPT permittivity and Born charges with their ground state (22 atoms, 45 k-points, further k-points of its own for the field's response, spin-polarised): 42 s on 16 vCPUs (AMD EPYC).", "phonopy, phonon spectrum and thermal properties from given force constants (11 atoms): 3 s on 4 vCPUs (AMD EPYC).", "phonopy, phonon density of states from given force constants (11 atoms): 2 s on 4 vCPUs (AMD EPYC).", "Together these used 75 vCPU-hours."]}}